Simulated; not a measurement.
{"formula": "Na2Ga2SeS2", "space_group": "C2/m", "property": "spin–orbit splittings at the band edges", "method": {"name": "r²SCAN with spin–orbit coupling", "program": "dft", "known_error": "In our tests on 11 semiconductors with no atom heavier than tellurium, r²SCAN's split-off energies were typically 5% under the measured ones (in Carrier and Wei, arXiv:cond-mat/0403409), while its gaps are usually too narrow, and its spin splittings have had only one test against measurement (Sakano et al., arXiv:1205.3005)."}, "notes": ["The bands, and so the gap, were made self-consistent with spin–orbit coupling, with no atom moved.", "The crystal has an inversion, which with time reversal keeps every level twofold, so no band's spins are split.", "Coordinates of k are in the reciprocal axes of the conventional cell.", "The remaining notes are on the crystal's structure and ground state.", "The gap in r²SCAN is typically 20 to 30% too narrow, by our tests."], "values": {"r²SCAN_gap_without_the_coupling_eV": 2.21, "r²SCAN_gap_with_the_coupling_eV": 2.2, "valence_top_at": "zone-boundary point k = (0, 0, 0.5)", "conduction_bottom_at": "zone-boundary point k = (0, 0, 0.5)", "valence_spin_splitting_meV": 0, "valence_spin_splitting_coefficient_α_eV_Å": 0, "conduction_spin_splitting_meV": 0, "conduction_spin_splitting_coefficient_α_eV_Å": 0}, "structure": {"cell": {"a": 6.606, "b": 11.603, "c": 8.406, "beta": 104.55}, "sites": [["Na", "2a", 0, 0, 0], ["Na", "2d", 0, 0.5, 0.5], ["Na", "4g", 0, 0.3358, 0], ["Ga", "8j", 0.0469, 0.1748, 0.6481], ["Se", "4i", 0.249, 0, 0.7555], ["S", "8j", 0.2338, 0.1742, 0.2308]], "relaxed_in": "r²SCAN", "starting_structure": "a calculated one, made by putting other elements into a structure from the Materials Project or the Crystallography Open Database and relaxing it with the learned potential PET-OMat"}, "ground_state": {"method": "r²SCAN", "program": "dft", "energy_above_hull_meV_per_atom": 3, "magnetic_order": "none"}, "notes_on_the_results": {"notes": ["Without the coupling, neither edge is a threefold level that lies clear of the other bands, so no split-off energy is given."]}, "run_times": {"this_property": ["r²SCAN+SOC single point with band energies (14 atoms, 30 k-points, with a search for the band edges over many further k-points): 22 s on 16 vCPUs (Intel Xeon)."]}}